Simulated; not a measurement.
{"formula": "Ga4NbO8", "space_group": "C2/m", "property": "magnetic ground state among collinear orders", "method": {"name": "r²SCAN", "program": "dft", "known_error": "On insulators without a U in our tests, it told rightly whether a magnet has a net moment or is an antiferromagnet in 124 of 135, missed measured ordered moments by 0.4 μB on average, and gave an order to 9 of 22 that really have none."}, "notes": ["The moments are spins alone, and a site's is that within a sphere whose radius is about 0.4 of its atom's shortest bond."], "caution": "Some of these results are doubtful; see the notes after them.", "structure": {"cell": {"a": 12.414, "b": 3.01, "c": 9.788, "beta": 125.25}, "sites": [["Ga", "4i", 0.2363, 0, 0.6282], ["Ga", "4i", 0.4603, 0, 0.2903], ["Nb", "2a", 0, 0, 0], ["O", "4i", 0.1057, 0, 0.6777], ["O", "4i", 0.1705, 0, 0.2242], ["O", "4i", 0.3551, 0, 0.5445], ["O", "4i", 0.4372, 0, 0.089]], "relaxed_in": "r²SCAN", "starting_structure": "a calculated one, made by putting other elements into a structure from the Materials Project or the Crystallography Open Database and relaxing it with the learned potential PET-OMat"}, "values": {"magnetic_order": "antiferromagnetic", "kind_of_order_is_decided_in_this_method": true, "net_moment_μB_per_formula_unit": 0.0, "site_moments_μB": {"Nb": [0.26, -0.26]}, "list_of_orders": [{"order": "the ground state's order (spins opposed in all of the Nb–Nb pairs at 2.99 Å)", "energy_meV_per_magnetic_atom": -12.9}, {"order": "parallel spins (0.1 μB on Nb)", "energy_meV_per_magnetic_atom": 0}]}, "ground_state": {"method": "r²SCAN", "program": "dft", "energy_above_hull_meV_per_atom": 28}, "notes_on_the_results": {"notes": ["By their coarse meshes of k-points, the list's energies can be several meV off.", "Spins are opposed in all of the Nb–Nb pairs at 3.01 Å. The spins form alternating (1 1 −1) layers, 2.9 Å apart.", "This is the lowest state found from six collinear starts. The list's distances and energies, per Nb, are from rougher runs with fewer k-points, on the structure relaxed from parallel spins. With the two compared states relaxed and with the full k-points, this state lies 22 meV per Nb below the state without moments. In the list, the state at 0 is a metal.", "In r²SCAN, a gap as narrow as this crystal's is often half the real one, or less."]}}